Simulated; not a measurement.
{"formula": "Hf2Ni2InBi", "space_group": "I-42d", "property": "large polarons", "method": {"name": "r²SCAN, by Fröhlich's model and Feynman's solution of it, from the band masses, the Born charges and the vibrations at Γ", "program": "dft", "known_error": "In our tests on six simple semiconductors and halides, the electrons' coupling lay within 20% of the value that follows from measurements in five (listed by Devreese, arXiv:cond-mat/0004497) and was half of it in CuCl (whose measured phonon we took from memory), and holes, edges of d or f bands and compounds of Pb, Bi or Po weren't tested."}, "notes": ["Spin–orbit coupling is left out. Where an edge is made of the levels of Hf or In or Bi, other than s levels, it can change that carrier's mass severalfold, and the other values change with the mass.", "Masses are in electron masses, at the polar phonons' energy from each band edge, and α is the Fröhlich coupling. The model leaves out short-range forces, which can trap a carrier whatever its α.", "Here k is in the reciprocal vectors of the cell that is given.", "The remaining notes are on the crystal's structure and ground state.", "Without spin–orbit coupling, the gap in r²SCAN of a compound of Pb, Bi or Po can be far wider than the real one, as it is in PbTe and Bi₂Te₃."], "caution": "Some of these results are doubtful; see the notes after them.", "values": {"electron_frohlich_coupling": null, "electron_polaron_binding_meV": null, "electron_polaron_mass_m_e": null, "hole_frohlich_coupling": 0.205, "hole_polaron_binding_meV": 5.9, "hole_polaron_mass_m_e": 0.81, "mean_longitudinal_polar_phonon_meV": 29}, "structure": {"cell": {"a": 6.136, "c": 12.3}, "sites": [["Hf", "8c", 0, 0, 0.2438], ["Ni", "8d", 0.2511, 0.25, 0.125], ["In", "4a", 0, 0, 0], ["Bi", "4b", 0, 0, 0.5]], "relaxed_in": "r²SCAN", "starting_structure": "a calculated one from the Open Quantum Materials Database"}, "ground_state": {"method": "r²SCAN", "program": "dft", "energy_above_hull_meV_per_atom": 0, "magnetic_order": "none"}, "notes_on_the_results": {"notes": ["ε∞ is 20.59 and ε₀ is 25.9, and 1/ε∞ − 1/ε₀, as a mean over directions, is 0.00993. The longitudinal polar modes that screen most lie at about 30 meV.", "Electrons, at Γ: the conductivity mass is 0.54, and α uses ⟨√m⟩² = 0.60. Summed over the polar modes, α is 0.17, and with a mean phonon of 29 meV the length √(ħ/2mω) is 14.8 Å. The polaron is bound by 4.9 meV, and its mass is 0.55. With the band's anisotropy, the coupling is taken to add to the polaron's mass as α = 0.19 would in a round band. By direction and band, the masses run from about 0.38 to 1.9 or more, so one mass stands for them only roughly. None of these numbers for the electrons counts as a value, since in r²SCAN another valley at a point near k = (0.11, 0, 1), or a flat stretch of the band, lies within 0.05 eV of their edge, and the model leaves that out.", "Holes, at Γ: the conductivity mass is 0.78, and α uses ⟨√m⟩² = 0.90, over 3 bands. Summed over the polar modes, α is 0.20, and with a mean phonon of 29 meV the length √(ħ/2mω) is 12.1 Å. The polaron is bound by 5.9 meV, and its mass is 0.81. By direction and band, the masses run from about 0.27 to 5.3 or more, so one mass stands for them only roughly.", "With so narrow a calculated gap, ε∞ and a light band's mass can be far off, and the polarons' values with them."]}, "run_times": {"this_property": ["r²SCAN DFPT Γ-point phonons, permittivity and Born charges with their ground state (12 atoms, 200 k-points, further k-points of its own for the field's response): 4.9 min on 16 vCPUs (Intel Xeon).", "r²SCAN single point with band energies, 3 runs (12 atoms, 5×5×5 k-mesh): from 37 s (bands at 10 k-points) to 70 s (bands at 49 k-points) on 4 vCPUs (Intel Xeon), summing to 2.4 min.", "Together these used 88 vCPU-minutes."]}}